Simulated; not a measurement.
{"formula": "LiMgGa2Br5", "space_group": "Cmc2_1", "property": "relaxed structure and formation energy", "method": {"name": "r²SCAN+rVV10", "program": "dft", "known_error": "On layered crystals in our tests, it missed measured formation enthalpies by 0.08 eV per atom and volumes by 1.9% on average. Its competing phases and elements may have used any of our builds. Put on one zero, their energies agreed within 0.13 meV per atom in nine of ten, but about one magnetic run in fifty ended in another state."}, "notes": ["The hull is built from a list of measured and predicted phases of these elements, in the same method. Most of those were relaxed by a learned potential and then loosely by DFT, which in a few left the potential's cell as it was.", "A label such as Ga1 counts that element's sites, in the structure's order.", "The formation energy is relative to bcc Li, hcp Mg, α-Ga and solid Br₂.", "Our list of phases has no other structure of this formula, so none was compared.", "The gap of a halide in r²SCAN+rVV10 is typically 25 to 35% too narrow, by our tests."], "values": {"formation_energy_eV_per_atom": -1.152, "energy_above_hull_meV_per_atom": 101, "cohesive_energy_eV_per_atom": 3.03, "band_gap_eV": 2.46, "gap_is_direct": false, "least_direct_gap_eV": 2.91, "density_g_per_cm3": 3.94, "volume_Å3_per_atom": 26.69, "magnetic_order": "none", "dimensions_of_bonding": 2, "is_polar": true, "nearest_neighbours_Å": {"Li–Br": 2.45, "Mg–Br": 2.68, "Ga–Br": 2.87}, "neighbours": {"Li": "4 Br (1 at 2.45, 2 at 2.47 and 1 at 2.57 Å) [LiBr₄, with angles of 99, 102, 107 and 122°]", "Mg": "6 Br (1 at 2.68, 2 at 2.69 and 3 at 2.71 Å) [MgBr₆ octahedron, angles 85 to 95°]", "Ga1": "6 Br (2 at 2.87, 2 at 3.35 and 2 at 3.38 Å, the nearest two 88° apart) [2 more Br at 3.52 to 3.54 Å]", "Ga2": "6 Br at 2.95 to 3.45 Å [2 more Br at 3.94 Å]", "Br1": "1 Li at 2.45 Å and 4 Ga (2 at 2.87 and 2 at 3.27 Å)", "Br2": "1 Mg at 2.68 Å and 4 Ga (2 at 2.95 and 2 at 3.38 Å)", "Br3": "1 Li at 2.57 Å and 2 Mg at 2.69 Å", "Br4": "2 Mg at 2.71 Å (95° apart) and 3 Ga (1 at 3.03 and 2 at 3.35 Å)", "Br5": "2 Li at 2.47 Å, 1 Mg at 2.71 Å and 2 Ga at 3.45 and 3.54 Å"}, "shortest_distances_of_other_pairs_Å": {"Li–Mg": 3.54, "Li–Li": 3.98, "Mg–Mg": 3.98, "Ga–Ga": 3.98}, "lowest_mixture_of_other_formulas": [{"formula": "LiGaBr3", "space_group": "P2_1/m", "share_of_atoms": 0.556, "formation_energy_eV_per_atom": -1.228, "structure_is_from": "the Materials Project"}, {"formula": "MgBr2", "space_group": "P-3m1", "share_of_atoms": 0.333, "formation_energy_eV_per_atom": -1.71, "structure_is_from": "the Materials Project"}, {"formula": "Ga", "share_of_atoms": 0.111}], "energy_above_that_mixture_meV_per_atom": 101}, "structure": {"cell": {"a": 3.976, "b": 18.025, "c": 13.405}, "sites": [["Li", "4a", 0, 0.0601, 0], ["Mg", "4a", 0, 0.2888, 0.4188], ["Ga", "4a", 0, 0.382, 0.1378], ["Ga", "4a", 0, 0.39, 0.7786], ["Br", "4a", 0, 0.0044, 0.6605], ["Br", "4a", 0, 0.1404, 0.4364], ["Br", "4a", 0, 0.1969, 0.0532], ["Br", "4a", 0, 0.2222, 0.7827], ["Br", "4a", 0, 0.4375, 0.3912]], "relaxed_in": "r²SCAN+rVV10", "before_relaxation": {"source": "a calculated one from the Alexandria database", "space_group": "Cmc2_1", "cell": {"a": 4.032, "b": 18.123, "c": 14.147}, "sites": [["Li", "4a", 0, 0.0628, 0], ["Mg", "4a", 0, 0.2848, 0.4123], ["Ga", "4a", 0, 0.379, 0.1341], ["Ga", "4a", 0, 0.4036, 0.7908], ["Br", "4a", 0, 0.0027, 0.656], ["Br", "4a", 0, 0.1371, 0.4394], ["Br", "4a", 0, 0.2008, 0.0403], ["Br", "4a", 0, 0.2277, 0.7823], ["Br", "4a", 0, 0.4352, 0.3928]]}}, "notes_on_the_results": {"notes": ["DFT reaches this structure both by itself and after a learned potential has taken the relaxation's first steps. No distortion of lower symmetry was looked for, except any that an order of spins or orbitals brings, so the crystal may be unstable against one.", "Through its 4 Br, Li shares edges with 2 Mg, and corners with 2 Li (Li–Br–Li 107°) and 6 Ga. Through its 6 Br, Mg shares edges with 2 Li, 2 Mg and 3 Ga, and corners with 5 Ga. Through its 6 Br, Ga1 shares faces with 2 Ga, edges with 1 Mg and 2 Ga, and corners with 2 Li, 4 Mg and 6 Ga (Ga–Br–Ga 123 to 161°). Through its 6 Br, Ga2 shares edges with 2 Mg and 4 Ga, and corners with 4 Li, 1 Mg and 6 Ga (Ga–Br–Ga 123 to 161°).", "The strongest bonds, judged by their lengths, form layers, and the shortest contact between those is Ga–Br at 3.35 Å.", "No moments survive from a start with parallel spins.", "The band gap is indirect, from Γ to a point near k = (0.48, 0.09, 0). The least direct gap lies at Γ. Here k is in the reciprocal axes of the conventional cell."]}, "run_times": {"relaxation_and_ground_state": ["The learned potential PET-MAD, first guess at the structure, which DFT may not use (18 atoms): 16 s on 4 vCPUs (AMD EPYC).", "r²SCAN+rVV10 single point, 2 runs (18 atoms, 20 k-points, spin-polarised): 24 to 60 s each on 4 vCPUs (Intel Xeon).", "r²SCAN+rVV10 relaxation, 4 runs (18 atoms): from 12 s (80 k-points, 2 steps) to 18 s (20 k-points, 9 steps) on 16 vCPUs (Intel Xeon), summing to 60 s.", "r²SCAN+rVV10 single point with band energies, 3 runs (18 atoms, 20 k-points): from 19 s (bands at 66 k-points) to 23 s (bands at 28 k-points) on 16 vCPUs (Intel Xeon), summing to 64 s.", "Together these used 40 vCPU-minutes."]}}